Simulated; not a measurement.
{"formula": "WB", "space_group": "Cmcm", "property": "core-level binding energy in X-ray photoemission", "of": {"line": "B 1s"}, "method": {"name": "HSE06 without the valence electrons' spin–orbit coupling, with a core electron lifted to the Fermi level on one atom in a supercell of 48 atoms, and the valence electrons relaxed (ΔSCF)", "program": "dft", "known_error": "In our tests without moments, this calculation in HSE06 missed 25 measured lines of B to Ti by 0.45 eV on average, mostly on the low side."}, "notes": ["The energies are the calculation's own, with no measured line to set their scale. In the supercell, the DFT code's search for a lower state of the electrons was off. Satellites, vibrations and surfaces are left out.", "The remaining notes are on the crystal's structure and ground state.", "A real form can lie above another if it is made at high pressure or temperature. DFT can also misrank two forms, as r²SCAN puts rutile above anatase, and hcp Co above bcc."], "values": {"binding_energy_from_the_fermi_level_eV": 189.0, "counted_from": "the Fermi level"}, "structure": {"cell": {"a": 3.161, "b": 8.456, "c": 3.096}, "sites": [["W", "4c", 0, 0.1446, 0.25], ["B", "4c", 0, 0.4387, 0.25]], "relaxed_in": "r²SCAN", "starting_structure": "a calculated one from the Materials Project"}, "ground_state": {"method": "r²SCAN", "program": "dft", "energy_above_hull_meV_per_atom": 15, "magnetic_order": "none"}, "notes_on_the_results": {"notes": ["The same calculation in plain r²SCAN gives 189.29 eV. Part of that difference is the core's own, and alike in all of the element's crystals.", "The remaining notes are on the crystal's structure and ground state.", "The crystal lies 15 meV per atom above another structure of this formula, a measured one (COD 9008954) in space group I4_1/amd."]}, "run_times": {"this_property": ["HSE06 single point (4 atoms, 576 k-points): 20 s on 16 vCPUs (AMD EPYC).", "HSE06 ΔSCF core-level binding energy from a ground state and a spin-polarised core-hole run (48 atoms, 48 k-points): 9.1 min on 32 vCPUs (AMD EPYC).", "r²SCAN single point (4 atoms, 576 k-points): 1 s on 4 vCPUs (AMD EPYC).", "r²SCAN ΔSCF core-level binding energy from a ground state and a spin-polarised core-hole run (48 atoms, 48 k-points): 1.9 min on 16 vCPUs (AMD EPYC).", "Together these used 5.4 vCPU-hours."]}}